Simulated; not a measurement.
{"formula": "PdAuSb", "space_group": "I4mm", "property": "Mössbauer parameters", "of": {"nucleus": "121Sb"}, "method": {"name": "r²SCAN", "program": "dft", "known_error": "In our tests its isomer shifts missed 16 measured ones by 0.5 mm/s on average, and its quadrupole couplings missed 83 measured ones of various elements, three of them Sb's, by 10% in the median."}, "notes": ["The parameters are for atoms at rest. Velocities are for the γ ray of 37.13 keV. The coupling is eQVzz, for the ground level's tabulated quadrupole moment Q of −543 mb (Stone, IAEA, INDC(NDS)-0833, 2021).", "The isomer shift is against InSb, from the density at the nucleus by a straight line that is fitted to the measured shifts of 16 sites. In our tests that line put InSb itself at +0.47 mm/s, and not at zero. How well it ranks similar crystals hasn't been tested.", "Spin–orbit coupling is left out, which can move the gradients at and beside Au and Sb. In our tests it moved some heavy elements' by next to nothing, and Bi's in Bi₂Se₃ by over half."], "structure": {"cell": {"a": 3.633, "c": 8.533}, "sites": [["Pd", "2a", 0, 0, 0], ["Au", "2a", 0, 0, 0.3324], ["Sb", "2a", 0, 0, 0.6532]], "relaxed_in": "r²SCAN", "starting_structure": "a calculated one from the Alexandria database"}, "values": {"sites": {"Sb": {"isomer_shift_mm_per_s": -2.14, "quadrupole_coupling_mm_per_s": 4.37, "Vzz_1e21_V_per_m2": -9.96, "asymmetry": 0, "Vzz_axis": "along c (along its bonds to Au and Pd)"}}}, "ground_state": {"method": "r²SCAN", "program": "dft", "energy_above_hull_meV_per_atom": 133, "magnetic_order": "none"}, "notes_on_the_results": {"notes": ["By Löwdin's projections, Sb's valence shell holds 1.78 s and 3.31 p electrons, of which the p orbital along the axis of Vzz holds 1.20 electrons, and the two across it 1.06 each on average. These counts move charge from anions to cations, so they compare only between sites with like neighbours, and to about 0.03 electron. In our tests an imbalance of under 0.2 electron followed the gradient poorly. In a few test crystals an s electron was worth about −19 mm/s of shift, and a p electron +1."]}, "run_times": {"this_property": ["r²SCAN single point with electric field gradients (3 atoms, 18,432 k-points): 22 s on 16 vCPUs (Intel Xeon).", "r²SCAN single point with electric field gradients (3 atoms, 6,912 k-points): 53 s on 4 vCPUs (Intel Xeon).", "r²SCAN single point (3 atoms, 3,888 k-points): 45 s on 4 vCPUs (Intel Xeon).", "Together these used 12 vCPU-minutes."]}}